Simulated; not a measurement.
{"formula": "Rb3Sn4Br12", "space_group": "Im-3", "property": "Mössbauer parameters", "of": {"nucleus": "119Sn"}, "method": {"name": "r²SCAN+rVV10", "program": "dft", "known_error": "In our tests its isomer shifts missed 27 measured ones by 0.12 mm/s on average, and its splittings were typically a quarter off, and too large for tin(II)."}, "notes": ["The parameters are for atoms at rest. Velocities are for the γ ray of 23.87 keV. The splitting has the sign of eQVzz, for the excited level's tabulated quadrupole moment Q of −132 mb (Stone, IAEA, INDC(NDS)-0833, 2021).", "The isomer shift is against CaSnO₃ or SnO₂, from the density at the nucleus by a straight line that is fitted to the measured shifts of 27 sites. How well it ranks similar crystals hasn't been tested.", "Spin–orbit coupling is left out, which can move the gradients at and beside Sn. In our tests it moved some heavy elements' by next to nothing, and Bi's in Bi₂Se₃ by over half."], "caution": "The crystal's structure or ground state is in some doubt; see the notes after the results.", "values": {"sites": {"Sn": {"isomer_shift_mm_per_s": 3.67, "quadrupole_splitting_mm_per_s": -0.13, "Vzz_1e21_V_per_m2": 1.57, "asymmetry": 0, "Vzz_axis": "along ⟨111⟩"}}}, "structure": {"cell": {"a": 11.278}, "sites": [["Rb", "6b", 0, 0.5, 0.5], ["Sn", "8c", 0.25, 0.25, 0.25], ["Br", "24g", 0, 0.2256, 0.2836]], "relaxed_in": "r²SCAN+rVV10", "starting_structure": "a calculated one from the Alexandria database"}, "ground_state": {"method": "r²SCAN+rVV10", "program": "dft", "energy_above_hull_meV_per_atom": 69, "magnetic_order": "none"}, "notes_on_the_results": {"notes": ["By Löwdin's projections, Sn's valence shell holds 1.81 s and 1.59 p electrons, of which the p orbital along the axis of Vzz holds 0.51 electrons, and the two across it 0.54 each on average. These counts move charge from anions to cations, so they compare only between sites with like neighbours, and to about 0.03 electron. In our tests an imbalance of under 0.2 electron followed the gradient poorly. In a few test crystals an s electron was worth about +3.6 mm/s of shift, and a p electron −0.4.", "The remaining notes are on the crystal's structure and ground state.", "In our runs, under 1% of the halogen-rich crystals that began from a measured structure were metals without moments. So the real crystal may distort, split its valences or take moments, and have a gap, though HSE06 seldom opened one in such a metal's own structure."]}, "run_times": {"this_property": ["r²SCAN+rVV10 single point with electric field gradients, 2 runs (19 atoms): 4 s (5×5×5 k-mesh) and 15 s (256 k-points) on 16 vCPUs (AMD EPYC).", "r²SCAN+rVV10 single point (19 atoms, 5×5×5 k-mesh): 13 s on 16 vCPUs (Intel Xeon).", "Together these used 8.5 vCPU-minutes."]}}